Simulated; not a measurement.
{"formula": "K5NaCe2(SO4)6", "space_group": "C2/m", "property": "a calculation that gave no result", "of": {"calculation": "a slab", "settings": {"faces": 3, "most_electrons": 3000, "hybrid_electrons": 1650, "states": true, "thickness": 12, "hybrid": true}, "face": "(1 3 -2)"}, "method": {"name": "a slab, for the crystal as relaxed in r²SCAN+U (U = 1 eV on Ce)", "program": "dft"}, "notes": ["The remaining notes are on the crystal's structure and ground state.", "In our tests on UO₂, CeO₂ and CeF₃, the gap in r²SCAN+U was about 1 to 3 eV too narrow (against the measured gaps in Chen and Kaltsoyannis, J. Phys. Chem. C 126, 11426, 2022; Lukens et al., Chemical Science, 2023; and Itoh et al., Journal of Luminescence, 2009).", "r²SCAN+U can choose the wrong magnetic order, or give one to a crystal that really has none."], "caution": "The crystal's structure or ground state is in some doubt; see the notes after the results.", "structure": {"cell": {"a": 9.212, "b": 16.353, "c": 7.726, "beta": 110.73}, "sites": [["K", "2a", 0, 0, 0], ["K", "8j", 0.2235, 0.3441, 0.6189], ["Na", "2c", 0, 0, 0.5], ["Ce", "4g", 0, 0.3571, 0], ["S", "4i", 0.4032, 0, 0.6928], ["S", "8j", 0.1256, 0.1649, 0.8167], ["O", "4i", 0.2687, 0, 0.5214], ["O", "4i", 0.3569, 0, 0.8599], ["O", "8j", -0.0011, 0.4253, 0.7061], ["O", "8j", 0.0174, 0.1, 0.7208], ["O", "8j", 0.0357, 0.2412, 0.8095], ["O", "8j", 0.2143, 0.1407, 0.011], ["O", "8j", 0.2435, 0.1805, 0.7291]], "relaxed_in": "r²SCAN+U (U = 1 eV on Ce)", "starting_structure": "a measured one from the Crystallography Open Database"}, "ground_state": {"method": "r²SCAN+U", "program": "dft", "energy_above_hull_meV_per_atom": 0, "magnetic_order": "ferromagnetic", "kind_of_order_is_decided_in_this_method": false}, "notes_on_the_results": {"notes": ["The slab of (1 3 -2) gave no values. A run needed more time or memory than it was given.", "The remaining notes are on the crystal's structure and ground state.", "The magnetic order is undecided, since the lowest states are too close to rank with confidence.", "An order of the f orbitals shifts atoms by up to 0.01 Å, which is averaged out in the structure that is given."]}, "run_times": {"this_calculation": ["The learned potential PET-OMat, first guess at the structure, which DFT may not use (38 atoms): 20 s on 4 vCPUs (AMD EPYC).", "The learned potential PET-OMat, screening and relaxations of candidate slabs, 4 runs: from 2.4 min (at most 96 atoms, 1 face) to 14 min (at most 200 atoms, 8 faces) on 16 vCPUs (AMD EPYC), summing to 25 min.", "r²SCAN+U single point, with its SCF unconverged (228 atoms, 4 k-points, spin-polarised, cell with vacuum): 1.7 h on 32 vCPUs (Intel Xeon).", "r²SCAN+U single point, with its SCF unconverged, 2 runs (114 atoms, 9 k-points, spin-polarised, cell with vacuum): 54 to 80 min each on 16 vCPUs (Intel Xeon).", "r²SCAN+U single point, out of memory, 2 runs (228 atoms, 4 k-points, spin-polarised, cell with vacuum): 31 to 60 s each on 32 vCPUs.", "r²SCAN+U relaxation in a fixed cell, 2 runs (spin-polarised): 13 min (38 atoms, 3×3×3 k-mesh, 8 steps) and 68 min (76 atoms, 6 k-points, cell with vacuum, 14 steps) on 16 vCPUs (Intel Xeon).", "r²SCAN+U single point, 3 runs (spin-polarised): from 50 s (38 atoms, 36 k-points) to 4.7 min (76 atoms, 9 k-points, cell with vacuum) on 16 vCPUs, summing to 7.2 min.", "r²SCAN+U single point (114 atoms, 9 k-points, spin-polarised, cell with vacuum): 2.9 h on 32 vCPUs (Intel Xeon).", "r²SCAN+U single point, unfinished, 2 runs (114 atoms, spin-polarised, cell with vacuum): 17 s (36 k-points) and 5.0 h (9 k-points) on 32 vCPUs (Intel Xeon).", "r²SCAN+U single point with band energies (38 atoms, 20 k-points, bands at 1 k-point, spin-polarised): 46 s on 16 vCPUs (AMD EPYC).", "HSE06 single point with band energies (38 atoms, 20 k-points, bands at 4 k-points, spin-polarised): 22 min on 32 vCPUs (Intel Xeon).", "Together these used 386 vCPU-hours."]}}